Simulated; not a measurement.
{"formula": "Cs2CeAc2S6", "space_group": "C2/m", "property": "electric field gradients and quadrupole couplings", "method": {"name": "r²SCAN+rVV10", "program": "dft", "known_error": "In our tests on 74 crystals, 83 quadrupole couplings of various elements lay typically 10% from the measured ones, and within 25% four times in five, though small ones can be far off."}, "notes": ["The gradients are for atoms at rest. Vzz is the tensor's principal value of largest size. A coupling is the size of eQVzz/h, for the isotope's tabulated quadrupole moment Q (Stone, IAEA, INDC(NDS)-0833, 2021). A site's number counts its element's sites in the structure's order.", "Spin–orbit coupling is left out, which can move the gradients at and beside Ce. In our tests it moved some heavy elements' by next to nothing, and Bi's in Bi₂Se₃ by over half.", "We haven't compared a gradient at Ac with measurement, so the known error doesn't cover it.", "The remaining notes are on the crystal's structure and ground state.", "r²SCAN leaves the 4f electron of trivalent Ce at the Fermi level, which can make an insulator a metal. A partly filled 4f shell has several states in r²SCAN, and a calculation can end in one that is up to 0.1 eV per atom above the lowest.", "The gap in r²SCAN+rVV10 is typically 20 to 30% too narrow, by our tests."], "caution": "The crystal's structure or ground state is in some doubt; see the notes after the results.", "values": {"sites": {"Cs": {"Vzz_1e21_V_per_m2": -9.73, "asymmetry": 0.14, "isotope": "133Cs", "quadrupole_coupling_size_MHz": 0.807, "highest_NQR_line_MHz": 0.173}, "Ce": {"Vzz_1e21_V_per_m2": 6.72, "asymmetry": 0.19}, "Ac": {"Vzz_1e21_V_per_m2": 20.6, "asymmetry": 0.07}, "S1": {"Vzz_1e21_V_per_m2": 0.76, "asymmetry": 0.28, "Vzz_axis": "at 21° to its shortest bond (to Ce)", "isotope": "33S", "quadrupole_coupling_size_MHz": 1.27, "highest_NQR_line_MHz": 0.645}, "S2": {"Vzz_1e21_V_per_m2": 1.17, "asymmetry": 0.31, "Vzz_axis": "at 12° to its shortest bond (to Ce)", "isotope": "33S", "quadrupole_coupling_size_MHz": 1.96, "highest_NQR_line_MHz": 0.994}}}, "structure": {"cell": {"a": 7.529, "b": 12.894, "c": 8.492, "beta": 107.24}, "sites": [["Cs", "4g", 0, 0.1705, 0], ["Ce", "2c", 0, 0, 0.5], ["Ac", "4h", 0, 0.3346, 0.5], ["S", "4i", 0.2433, 0, 0.3157], ["S", "8j", 0.2162, 0.1567, 0.6835]], "relaxed_in": "r²SCAN+rVV10", "starting_structure": "a calculated one from the Alexandria database"}, "ground_state": {"method": "r²SCAN+rVV10", "program": "dft", "energy_above_hull_meV_per_atom": 63, "magnetic_order": "none"}, "notes_on_the_results": {"notes": ["By Löwdin's projections, S1's p orbital along the axis of Vzz holds 1.53 electrons, and the two across it 1.56 each on average; S2's p orbital along the axis of Vzz holds 1.52 electrons, and the two across it 1.57 each on average. These counts move charge from anions to cations, so they compare only between sites with like neighbours, and to about 0.03 electron. In our tests an imbalance of under 0.2 electron followed the gradient poorly.", "The remaining notes are on the crystal's structure and ground state.", "Its Ce comes out tetravalent, with no moment, which is doubtful in a compound without N, O, F or Cl: in our tests Ce was trivalent in all 30 such compounds that had a gap and a measured structure, though most of their formulas ask for that. So the real crystal, if it exists, may have moments on Ce, and then a narrower gap or none, whatever the method's usual error."]}, "run_times": {"this_property": ["r²SCAN+rVV10 single point with electric field gradients (11 atoms, 100 k-points): 22 s on 16 vCPUs (Intel Xeon).", "r²SCAN+rVV10 single point (11 atoms, 100 k-points): 30 s on 16 vCPUs (Intel Xeon).", "Together these used 14 vCPU-minutes."]}}